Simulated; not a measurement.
{"formula": "Ti2PtSi2", "space_group": "P4/mbm", "property": "relaxed structure and formation energy", "method": {"name": "r²SCAN", "program": "dft", "known_error": "On alloys and other crystals with few anions or none in our tests, it missed measured formation enthalpies by 0.05 eV per atom and volumes by 1.5% on average. Its competing phases and elements may have used any of our builds. Put on one zero, their energies agreed within 0.13 meV per atom in nine of ten, but about one magnetic run in fifty ended in another state."}, "notes": ["A learned potential took the relaxation's first steps, and DFT finished it. No distortion of lower symmetry was looked for, except any that an order of spins or orbitals brings, so the crystal may be unstable against one.", "The values with spin–orbit coupling rest on a further run, with no atom moved. All the others leave it out.", "The hull is built from a list of measured and predicted phases of these elements, in the same method. Most of those were relaxed by a learned potential and then loosely by DFT, which in a few left the potential's cell as it was.", "In our tests the cohesive energies of 22 transition metals missed by 0.4 eV per atom on average, and a compound carries its elements' errors in proportion.", "The states at the Fermi level are averaged over about 0.1 eV.", "The formation energy is relative to ω-Ti (lower in r²SCAN than its usual form), fcc Pt and diamond Si.", "Our list of phases has no other structure of this formula, so none was compared."], "values": {"formation_energy_eV_per_atom": -0.939, "energy_above_hull_meV_per_atom": 21, "cohesive_energy_eV_per_atom": 5.82, "band_gap_eV": 0.0, "states_at_fermi_level_per_eV_per_atom": 0.59, "unenhanced_sommerfeld_coefficient_mJ_per_K2_per_mol_of_atoms": 1.39, "density_g_per_cm3": 7.84, "volume_Å3_per_atom": 14.69, "magnetic_order": "none", "formation_energy_with_spin_orbit_eV_per_atom": -0.935, "band_gap_with_spin_orbit_eV": 0.0, "states_at_fermi_level_with_spin_orbit_per_eV_per_atom": 0.6, "dimensions_of_bonding": 3, "is_polar": false, "nearest_neighbours_Å": {"Si–Si": 2.31, "Pt–Si": 2.42, "Ti–Si": 2.6}, "neighbours": {"Ti": "6 Si (2 at 2.60 and 4 at 2.67 Å), 5 Ti (1 at 2.94 and 4 at 3.26 Å) and 4 Pt at 3.00 Å", "Pt": "4 Si at 2.42 Å and 8 Ti at 3.00 Å [cuboctahedron]", "Si": "1 Si at 2.31 Å, 2 Pt at 2.42 Å and 6 Ti (2 at 2.60 and 4 at 2.67 Å)"}, "shortest_distances_of_other_pairs_Å": {"Pt–Pt": 3.83}, "lowest_mixture_of_other_formulas": [{"formula": "TiPtSi", "space_group": "Pnma", "share_of_atoms": 0.6, "formation_energy_eV_per_atom": -1.069, "structure_is_from": "the Materials Project"}, {"formula": "TiSi", "space_group": "Pnma", "share_of_atoms": 0.4, "formation_energy_eV_per_atom": -0.796, "structure_is_from": "the Materials Project"}], "energy_above_that_mixture_meV_per_atom": 21}, "structure": {"cell": {"a": 6.196, "c": 3.827}, "sites": [["Ti", "4g", 0.1675, 0.6675, 0], ["Pt", "2b", 0, 0, 0.5], ["Si", "4h", 0.3679, 0.8679, 0.5]], "relaxed_in": "r²SCAN", "before_relaxation": {"source": "a calculated one from the Alexandria database", "space_group": "P4/mbm", "cell": {"a": 6.232, "c": 3.832}, "sites": [["Ti", "4g", 0.1678, 0.6678, 0], ["Pt", "2b", 0, 0, 0.5], ["Si", "4h", 0.3681, 0.8681, 0.5]]}}, "notes_on_the_results": {"notes": ["The relaxed crystal is itself among the listed phases, one from Alexandria.", "No lower state came from starting with parallel or opposed spins."]}, "run_times": {"relaxation_and_ground_state": ["The learned potential PET-MAD, first guess at the structure, which DFT may not use (10 atoms): 15 s on 4 vCPUs (AMD EPYC).", "r²SCAN single point, 10 runs: from 8 s (10 atoms, 216 k-points, light settings) to 26 s (20 atoms, 108 k-points, spin-polarised, light settings) on 4 vCPUs (AMD EPYC), summing to 2.8 min.", "r²SCAN single point (20 atoms, 108 k-points, spin-polarised, light settings): 13 s on 16 vCPUs (AMD EPYC).", "r²SCAN relaxation (10 atoms, 250 k-points, 6 steps): 19 s on 4 vCPUs (AMD EPYC).", "r²SCAN single point with band energies (10 atoms, 300 k-points, bands at 163 k-points): 7 s on 16 vCPUs (AMD EPYC).", "r²SCAN single point with density of states (10 atoms, 128 k-points, 1,024-point k-mesh for the density of states): 14 s on 4 vCPUs (AMD EPYC).", "r²SCAN+SOC single point with density of states (10 atoms, 128 k-points, 1,024-point k-mesh for the density of states): 21 s on 16 vCPUs (AMD EPYC).", "Together these used 25 vCPU-minutes."]}}